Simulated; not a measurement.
{"formula": "BaMgIn2Ga2", "space_group": "P-3m1", "property": "optical response and colour of a metal", "method": {"name": "r²SCAN", "program": "dft", "known_error": "In our tests on 21 metals, its reflectance near 633 nm missed the measured one by 4 percentage points in the median, but by 19 to 28 in copper, TiN and AuAl₂, and in an earlier test by 38 in VN."}, "notes": ["The spectrum is that of independent particles, without local fields or spin–orbit coupling. The free electrons' damping isn't calculated, but taken as 0.1 eV. The transitions between bands are smeared by 0.1 eV, and their lifetimes, which would smooth peaks and dips, are left out.", "A reflectance is a flat surface's at normal incidence, and the colour is that of its mirror reflection in daylight. They and ε are means over polarisations. The film is free-standing and has that mean ε, and the sunlight is AM1.5G. The sphere is far smaller than the wavelength, and a value for a range is a mean over photon energy.", "The lowest plasmon is taken as the first energy at which ε₁ rises through zero with an ε₂ under 2, or under 5 if that zero is sharp. The strongest peak of energy loss can lie far higher. Over 8 eV ε₁ often grazes zero, so the plasmon can be many eV wide, and another zero could have counted. Its energy hasn't been tested against measurement."], "structure": {"cell": {"a": 4.843, "c": 7.726}, "sites": [["Ba", "1a", 0, 0, 0], ["Mg", "1b", 0, 0, 0.5], ["In", "2d", "1/3", "2/3", 0.3118], ["Ga", "2d", "1/3", "2/3", 0.6971]], "relaxed_in": "r²SCAN", "starting_structure": "a calculated one from the Alexandria database"}, "values": {"unscreened_plasma_energy_of_free_electrons_eV": 5.65, "least_unscreened_plasma_energy_over_polarisations_eV": 3.5, "polarisation_of_plasmon_and_onset": "across c", "lowest_plasmon_eV": 11.01, "interband_onset_eV": null, "reflectance_percent": {"450 nm": 64, "550 nm": 66, "633 nm": 67, "650 nm": 67}, "permittivity_at_633_nm": {"ε1": -13, "ε2": 23}, "interband_ε2": {"0.5 eV": 45, "0.75 eV": 35, "1 eV": 34, "1.25 eV": 29, "1.5 eV": 28, "2 eV": 22, "3 eV": 10, "5 eV": 5.1}, "plasmonic_quality_−ε1/ε2_at_633_nm": 0.56, "colour_CIELAB": {"L*": 85, "a*": -1, "b*": 1, "C*": 2}, "sunlight_absorbed_by_an_opaque_piece_percent": 33, "daylight_through_a_10_nm_film_percent": 22, "width_of_hyperbolic_range_eV": 0.0, "absorption_of_a_small_sphere_in_water_um2_per_um3": {"400 to 700 nm": 13, "700 to 1350 nm": 4.3}, "mean_interband_ε2_from_800_to_2500_nm": 33}, "ground_state": {"method": "r²SCAN", "program": "dft", "energy_above_hull_meV_per_atom": 96, "magnetic_order": "none"}, "notes_on_the_results": {"notes": ["The free electrons' plasma energy is 5.65 eV (6.5 across c and 3.5 along c). The plasmon is given for light polarised across c, where the crystal conducts best. With the transitions between bands, the lowest plasmon lies at 11.01 eV, where that polarisation's ε₁ rises through zero and ε₂, with the free electrons' part, is 0.21.", "For light polarised across c, the ε₂ of the transitions between bands is already over 1 at 0.3 eV, the lowest energy that is looked at, so no onset is given. A clear window, in which it stays under 1 just above the plasmon, is looked for only where the plasmon lies under 5 eV.", "At 633 nm, by axis, ε is −19 + 24i across c and −0.22 + 20i along c. Depending on the polarisation, it reflects 74% across c and 54% along c, a contrast of 20 points.", "The absorption of a small sphere of it in water has no strong, clear peak between 0.5 and 5 eV, but rises to 112 μm² per μm³ by 5 eV. The sphere's plasmon needs ε₁ near −3.5 and a small ε₂.", "From 2.09 eV to 3.23 eV, ε₁ is negative for one polarisation and positive for another, and that is the widest of several such stretches. But to count as hyperbolic it has to be larger in size than ε₂ in both, and no such range is 0.05 eV wide. Within that stretch it comes nearest at 2.80 eV, where ε is −13 + 8.9i across c and 4.9 + 13i along c."]}, "run_times": {"this_property": ["r²SCAN single point with independent-particle optics (6 atoms, 450 k-points, 86 bands, k·p interpolation between the k-points): 52 s on 4 vCPUs (AMD EPYC)."]}}